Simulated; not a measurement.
{"what": "The passage of one Ta atom through monolayer 1H-TaS₂ with no defect.", "series": ["Metals through monolayer 1H-TaS₂ with no defect (the metal changes)", "Ta through openings in monolayer 1H-TaS₂ (the opening changes)", "Ta through sheets with no defect (the sheet changes)"], "method": "Plane-wave PAW DFT in our DFT code, with a smooth cutoff about 330 eV, Gaussian smearing of 0.1 eV, a dipole correction and a search for lower electronic states at each minimum and top. Structures, and every value that names no other method, are from rev-vdW-DF2 on a shifted 2×2 k-mesh, at its own lattice constant. The values of r²SCAN+rVV10, RPBE are single points at those structures, and not their own minima or saddles. RPBE has no dispersion. In our tests r²SCAN+rVV10 made cells of this sheet magnetic with no guest, which is probably false and makes that method's values noisy. Each value under energies includes the change that rev-vdW-DF2 gave on a shifted 4×4 k-mesh. The periodic cell is neutral, with one guest, and the sheet free-standing, with no substrate, metal film or field. Energies are static, with no zero-point or thermal terms, and with collinear spin and no spin–orbit coupling.", "search": "The learned potential PET-MAD-S 1.6 proposed the structures: it dropped the atom on up to ten spots of each face (or of one, where they're alike) and put it at 16 random places in the sheet, all within 2.5 Å of the cell's middle, and relaxed 10 ways through, of which 2 had their minima relaxed in DFT. The minima and tops given here were then relaxed in rev-vdW-DF2, with every atom free and the cell fixed, the tops by a climbing elastic band. The atom was also dropped on any of the usual sites that those lacked in rev-vdW-DF2 itself. The path is the lowest over all those hops, which may be joined through copies by symmetry. Hops that looked far lower than the highest weren't climbed. No path was tried on which the atom stays behind in place of one of the sheet's, so a lower route may exist. The landings and the path were chosen on the coarser k-mesh. In choosing the deepest minimum, one more within 0.15 eV of the lowest was also compared on the finer one.", "lab_check": "The barriers are unchecked, as we found no measured one for a metal's passage through a known opening. Against related measurements, mostly on supported sheets or bulk crystals, r²SCAN+rVV10 missed two of our marks. Taking a top under the free atom's energy plus 0.3 eV as passable, it gave 4 of 5 reported outcomes (3 of them inferred with DFT's help), but not the only one that was blocked, Au at bilayer silica. For K on graphene it gave a binding 46% (0.46 eV) stronger, and a height just over 7% lower, than those on graphite, against marks of 25% and 7%. It met our marks on 6 bond lengths in graphene's holes (1.2% off on average; 4 are EXAFS fits of N-doped carbon powders) and on adatoms' sites and magnetism (5 of 6 right, but not Co's site).", "known_errors": "The search can miss a lower path or minimum. A second one, with other random starts and twice the effort, moved 5 of 58 random cases' barriers by over 0.1 eV: one down by 0.4 eV (53%), and four up by 8 to 14%. Another learned potential led DFT to a barrier over 0.1 eV lower in 2 of 27 (by 4 to 5%), and to such a deeper minimum in 1 of 28 (by 7% of its binding). Cells about twice as large moved 10 barriers by 0.05 eV on average (1.5% of their mean, but 45% of the smallest), and their binding energies by up to 7%, though the cases that depend most on the k-mesh weren't among them. In 4 cases VASP, on the same structures, differed by up to 0.02 eV in the barrier (at most 8%) and up to 0.13 eV in the binding energy (29% of that one).", "definitions": "A minimum counts if the guest has pulled none of the sheet's atoms from its place, or else only where no other was found. A landing is the lowest such one that an atom dropped from that side relaxed into, which can lie within the sheet, or at which the proposed paths stopped at over 2.1 Å from the middle on that side, if the way from there has the same top. A barrier is the path's top over that landing, so it leaves out the energy to get away again afterwards. The binding energy is the free atom's and the empty sheet's, less that of the deepest minimum that counts, which needn't lie on the path. A height is over the sheet's middle plane, as that lies about the atom. The solid metal is bcc Ta.", "empty_sheet": {"cell": "Ta16S32", "unstrained_lattice_constant_A": 3.325, "faces_are_alike": true, "widest_straight_channel_radius_to_the_nuclei_A": 1.92, "cell_moment_muB": {"rev-vdW-DF2": 0.0, "r²SCAN+rVV10": 0.02, "RPBE": 0.05}, "work_function_of_the_upper_face_eV": 6.12}, "free_atom_moment_muB": {"rev-vdW-DF2": 3.0, "r²SCAN+rVV10": 3.0, "RPBE": 3.0}, "energies": {"barrier_from_above_eV": {"rev-vdW-DF2": 2.69, "r²SCAN+rVV10": 2.94, "RPBE": 2.7}, "binding_energy_eV": {"rev-vdW-DF2": 7.34, "r²SCAN+rVV10": 6.95, "RPBE": 6.38}, "top_over_the_free_atom_eV": {"rev-vdW-DF2": -4.65, "r²SCAN+rVV10": -4.01, "RPBE": -3.68}, "deepest_minimum_over_the_solid_metal_eV": {"rev-vdW-DF2": 0.92}, "top_over_the_solid_metal_eV": {"rev-vdW-DF2": 3.61}}, "agreement": {"barrier_from_above": "The 3 functionals span 0.25 eV (9% of rev-vdW-DF2's value), and agree on the sign.", "binding_energy": "The 3 functionals span 0.96 eV (13% of rev-vdW-DF2's value), and agree on the sign.", "top_over_the_free_atom": "The 3 functionals span 0.97 eV (21% of rev-vdW-DF2's value), and agree on the sign."}, "rates": {"about": "log₁₀ of the passages a second of an atom at the upper landing, by Arrhenius's law with an assumed, and not calculated, attempt frequency of 10¹³ per second. It leaves out getting away on the far side, and the atom's leaving by easier ways.", "at_100_C": {"rev-vdW-DF2": -23.3, "r²SCAN+rVV10": -26.7, "RPBE": -23.5, "spread_in_decades": 3.4}, "at_400_C": {"rev-vdW-DF2": -7.1, "r²SCAN+rVV10": -9.0, "RPBE": -7.2, "spread_in_decades": 1.9}}, "landing_from_above": {"height_A": 2.19, "nearest_neighbours_A": {"S": [2.27, 2.27, 2.27], "Ta": [2.93, 2.93, 2.95]}, "guest_hirshfeld_moment_muB": 0.0, "guest_bader_charge_e": 1.22, "largest_move_of_a_sheet_atom_A": 0.3, "cell_moment_muB": {"rev-vdW-DF2": 0.0, "r²SCAN+rVV10": 2.25, "RPBE": 1.23}, "work_function_of_the_upper_face_eV": 5.27}, "top_of_the_path": {"height_A": -0.51, "nearest_neighbours_A": {"S": [2.32, 2.39, 2.49, 2.6, 2.65], "Ta": [2.67, 2.92, 3.1, 3.19]}, "guest_hirshfeld_moment_muB": 0.0, "guest_bader_charge_e": 1.48, "sheet_bonds_opened": ["S–Ta from 2.48 to 4.74 Å", "S–Ta from 2.48 to 4.16 Å", "S–Ta from 2.48 to 4.65 Å"], "sheet_bonds_made": ["S–Ta from 5.31 to 2.94 Å", "S–Ta from 4.15 to 2.38 Å"], "largest_move_of_a_sheet_atom_A": 1.97, "cell_moment_muB": {"rev-vdW-DF2": 0.0, "r²SCAN+rVV10": 0.69, "RPBE": 0.0}, "work_function_of_the_upper_face_eV": 5.74, "energy_of_bending_the_sheet_alone_eV": 6.42}, "path": {"about": "From above to below, in rev-vdW-DF2, without the finer mesh. Energies count from the landing from above, and the images' include the smearing's entropy.", "steps": [{"minimum_eV": 0.0, "height_A": 2.19, "nearest_neighbours_A": {"S": [2.27, 2.27, 2.27], "Ta": [2.93, 2.93, 2.95]}}, {"hop": "not climbed, as it looked far lower than the highest"}, {"minimum_eV": 0.84, "height_A": 1.26, "nearest_neighbours_A": {"S": [2.3, 2.31, 2.43, 2.67], "Ta": [2.66, 2.94, 3.04, 3.53]}}, {"hop": "not climbed, as it looked far lower than the highest"}, {"minimum_eV": 0.51, "height_A": 0.53, "nearest_neighbours_A": {"S": [2.34, 2.38, 2.38, 2.54, 2.55], "Ta": [2.79, 3.02, 3.04, 3.37, 3.49]}}, {"hop": "climbed", "top_eV": 2.67, "images_height_A": [0.53, 0.25, -0.03, -0.51, -0.89, -1.34, -1.43, -1.36, -1.36], "images_eV": [0.52, 0.81, 1.39, 2.69, 2.56, 2.0, 1.7, 0.83, 0.53], "images_cell_moment_muB": [0, 0, 0, 0, 0, 0, 0, 0, 0]}, {"minimum_eV": 0.51, "height_A": -1.36, "nearest_neighbours_A": {"S": [2.27, 2.43, 2.44, 2.54], "Ta": [2.79, 2.79, 3.25, 3.32]}}, {"hop": "not climbed, as it looked far lower than the highest"}, {"minimum_eV": 0.0, "height_A": -2.19, "nearest_neighbours_A": {"S": [2.27, 2.27, 2.27], "Ta": [2.93, 2.93, 2.95]}}], "higher_paths_tops_eV": [2.7]}, "structures": {"about": "Cartesian positions in Å, from rev-vdW-DF2, of the guest and of 24 of the sheet's atoms about its way.", "cell": [[13.302, 0.0, 0.0], [-6.651, 11.52, 0.0], [0.0, 0.0, 17.0]], "empty": ["Ta 0.00 1.92 0.00", "S 1.66 0.96 1.57", "S 1.66 0.96 -1.57", "S 0.00 3.84 1.57", "S 0.00 3.84 -1.57", "Ta 1.66 -0.96 0.00", "S 3.32 -1.92 1.56", "S 3.32 -1.92 -1.56", "Ta 3.31 1.92 0.00", "Ta -3.32 -3.83 0.00", "S -1.67 -4.80 1.57", "S -1.67 -4.80 -1.56", "Ta -4.98 -0.96 0.00", "S -3.33 -1.92 1.57", "S -3.33 -1.92 -1.57", "Ta -3.33 1.92 0.00", "S -1.66 0.96 1.57", "S -1.66 0.96 -1.57", "Ta -0.01 -3.83 0.00", "S 1.66 -4.80 1.55", "S 1.66 -4.80 -1.55", "Ta -1.67 -0.96 0.00", "S 0.00 -1.92 1.57", "S 0.00 -1.92 -1.57"], "landing_from_above": ["Ta 0.00 -0.01 2.27", "Ta 0.00 1.96 0.08", "S 1.89 1.10 1.68", "S 1.63 0.94 -1.47", "S 0.00 3.88 1.62", "S 0.00 3.82 -1.54", "Ta 1.69 -0.98 0.08", "S 3.36 -1.94 1.62", "S 3.31 -1.91 -1.54", "Ta 3.40 1.96 -0.05", "Ta -3.30 -3.82 0.00", "S -1.67 -4.86 1.52", "S -1.69 -4.79 -1.61", "Ta -4.97 -0.94 0.00", "S -3.36 -1.94 1.62", "S -3.31 -1.91 -1.54", "Ta -3.40 1.96 -0.05", "S -1.89 1.10 1.68", "S -1.63 0.94 -1.48", "Ta 0.00 -3.93 -0.05", "S 1.67 -4.86 1.52", "S 1.69 -4.79 -1.61", "Ta -1.69 -0.98 0.08", "S 0.00 -2.20 1.67", "S 0.00 -1.89 -1.48"], "top_of_the_path": ["Ta -0.83 -0.99 -0.91", "Ta -0.07 1.91 -0.14", "S 1.53 0.88 1.42", "S 1.62 0.97 -1.68", "S 0.01 3.74 1.51", "S 0.00 3.83 -1.64", "Ta 2.00 -1.02 -0.21", "S 3.30 -1.94 1.61", "S 3.73 -1.95 -1.62", "Ta 3.32 1.84 0.01", "Ta -3.21 -3.84 -0.28", "S -1.60 -4.65 1.39", "S -1.53 -4.97 -1.74", "Ta -5.53 -0.60 1.15", "S -3.59 -1.97 1.34", "S -2.71 -2.27 -2.27", "Ta -3.27 2.15 0.22", "S -1.80 0.40 1.06", "S -1.91 1.06 -1.81", "Ta 0.14 -3.96 -0.26", "S 1.70 -4.69 1.53", "S 1.91 -4.95 -1.62", "Ta -3.48 -0.73 -0.72", "S 0.07 -1.92 1.09", "S 0.68 -2.28 -2.12"]}, "run_times": ["relaxation with rev-vdW-DF2 in our DFT code (3 atoms): 9 s on 8 vCPUs (AMD EPYC).", "starting structures, relaxed by the learned potential PET-MAD-S 1.6 (48 atoms): 29 s on 4 vCPUs (AMD EPYC).", "rev-vdW-DF2 relaxations in our DFT code, with searches for lower electronic states, 11 runs (48 to 49 atoms): 63 to 435 s each on 16 vCPUs (AMD EPYC).", "a search for resting places and paths, by the learned potential PET-MAD-S 1.6 (49 atoms): 840 s on 8 vCPUs (AMD EPYC).", "rev-vdW-DF2 climbing elastic band in our DFT code, with a search for lower electronic states at its top, 2 runs (49 atoms): 429 to 505 s each on 16 vCPUs (AMD EPYC).", "single points in our DFT code, with searches for lower electronic states, by rev-vdW-DF2, r²SCAN+rVV10, RPBE, 5 runs (1 to 49 atoms): 77 to 1,920 s each on 16 vCPUs (AMD EPYC, AMD EPYC 9755).", "single points in our DFT code, with searches for lower electronic states, by rev-vdW-DF2 (48 atoms): 147 s on 16 vCPUs (AMD EPYC).", "rev-vdW-DF2 relaxation of the solid metal in our DFT code (1 atoms): 13 s on 8 vCPUs (AMD EPYC)."]}